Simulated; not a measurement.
{"material": "amorphous SiO₂/largely crystalline HfO₂ with an oxide layer of 50% Li and 50% Ta", "family": "dipole layers between amorphous silica and largely crystalline hafnia", "design": {"dopant": "Li", "codopant": "Ta", "share": 50}, "added_cations_1e14_per_cm2": {"Li": 3.63, "Ta": 3.63}, "method": "Learned potentials made this structure. NEP89 quenched the two films, and PET-MAD relaxed them, and then, with every mass set to 25 u, melted the middle of the stack at 5000 K, held it at 3200 K for 4.5 ps, cooled it to 1400 K in 9 ps and then to 100 K, and relaxed it. r²SCAN at 500 eV (PAW, Γ point, dipole correction) then relaxed it for up to 12 steps, towards 0.12 eV/Å. Atoms tagged 0 stayed where the potentials put them, and those tagged 2 moved as one body. The undoped stacks' and crystalline oxides' values were calculated beforehand in the DFT code, with the same PAW files. A threshold shift is the vacuum step of a blank, which is the same stack with a layer of HfO₂, less this stack's.", "check_against_measurements": "This method missed its check: for six elements, differences between mean shifts were 0.32 V off, where 0.25 was allowed and predicting no change gives 0.44. That supports a large change's direction, and not its size. The other quantities are unchecked. No measured shift was compared for Li.", "limits": "There is no silicon channel, gate metal or fixed charge, and the layer was put at the interface by hand. The potentials have no explicit long-range electrostatics. PET-MAD's energies favour large dipoles more than r²SCAN's do, so it probably exaggerates differences between layers. The slab's free faces can set its gap. The melt's height is fixed by an assumed volume for each oxide, which the added thickness mostly repeats.", "note": "This is one small glass. Its step scatters from glass to glass by 0.6 to 1.2 V, depending on the layer, so only the mean of many is a prediction. A state's shares are as the DFT code divides it among the atoms, and another division would give other shares.", "zero_of_the_shifts": "The blank only adds HfO₂ to HfO₂, which should shift nothing, yet its vacuum step lies 0.26 ± 0.05 V from that of the stack with no layer, for an unknown cause. So the zero of these shifts is unsure by about that much, and those from the blank were mostly more negative than the measured ones.", "threshold_shift_of_all_cells_V": {"mean": -0.584, "standard_error": 0.069, "cells": 128, "mean_from_the_stack_with_no_layer": -0.319}, "r2SCAN": {"vacuum_step_hafnia_less_silica_eV": -1.994, "slab_gap_eV": 4.003, "highest_filled_state_shares": {"Si": 0.03, "O": 0.95, "Hf": 0.0, "Ta": 0.0, "Li": 0.02}, "lowest_empty_state_shares": {"Si": 0.0, "O": 0.39, "Hf": 0.45, "Ta": 0.15, "Li": 0.0}, "threshold_shift_V": 0.141, "largest_force_left_eV_per_angstrom": 0.108, "dopants": {"Li": {"effective_coordination_number": 2.98, "oxygen_bond_angstrom": 1.965, "share_of_its_oxygens_on_Si": 0.6, "share_of_its_oxygens_on_Hf": 0.5}, "Ta": {"effective_coordination_number": 5.1, "oxygen_bond_angstrom": 1.942, "share_of_its_oxygens_on_Si": 0.22, "share_of_its_oxygens_on_Hf": 0.56}}, "Si_O_Si_bridges": 44, "oxygens_on_one_Si": 8, "O_O_bonds": 0}, "structure_from_the_learned_potentials": {"cell_angstrom": [10.5, 10.5, 29.0], "elements": "Si Si Si O O O O O Si O O O O O O O O O Si O Si O O O Si O O O O O Si O Si O O Si Si O Si Si Si O O O Si O O O Si O O Si O Si Si O O O O O O O O Si O O O Si Si O Si Si Hf O O Hf Hf O Hf O O O O O O Hf O Hf O Hf Hf O O Hf Hf O O O O Hf O O Hf O O O O Hf Hf Hf O Hf O O O O O Hf O O O O O Hf O Hf Hf O Hf O O O Hf O Hf O O O O O Hf O O O Ta Li O O O O O Ta O Ta O Li O O O Li Ta O O Li", "tags": "10100011001001011011010010101011010110001111011001101101000110010101100012212221222112122222121212221112112111221111212111212122111122222121112111111111111111111111", "positions_angstrom": [[4.872, 6.715, 11.237], [5.356, 6.507, 6.08], [5.495, 1.664, 9.468], [4.18, 5.397, 5.919], [1.628, 4.806, 5.847], [1.114, 8.47, 8.014], [4.774, 2.527, 10.673], [7.801, 4.049, 11.921], [8.049, 5.33, 6.291], [6.78, 2.412, 8.744], [1.421, 1.811, 14.064], [6.089, 2.103, 6.227], [2.906, 4.525, 8.143], [3.832, 2.259, 13.354], [0.042, 10.028, 6.215], [7.93, 3.594, 17.757], [6.301, 6.32, 11.844], [6.75, 5.894, 5.486], [3.059, 5.579, 9.36], [7.937, 10.108, 11.956], [1.043, 8.726, 6.421], [5.227, 7.936, 10.138], [2.514, 9.02, 5.862], [9.442, 9.755, 8.548], [0.31, 1.896, 9.723], [4.476, 9.098, 7.766], [3.747, 7.299, 12.25], [7.927, 3.803, 6.8], [0.892, 0.909, 10.882], [8.487, 1.21, 6.996], [9.006, 3.884, 10.88], [1.285, 3.168, 9.806], [0.017, 8.71, 9.171], [2.259, 3.758, 12.2], [3.513, 2.834, 6.206], [2.415, 3.035, 13.636], [8.837, 9.3, 13.036], [0.571, 7.324, 5.761], [4.574, 1.642, 6.579], [4.758, 7.742, 8.6], [5.042, 2.605, 12.317], [10.336, 9.935, 12.882], [5.978, 0.309, 10.248], [6.26, 1.562, 12.558], [0.358, 5.767, 6.2], [9.318, 2.404, 10.224], [0.763, 8.959, 10.549], [5.62, 6.753, 7.662], [9.351, 6.058, 8.726], [1.764, 5.592, 10.326], [8.785, 4.901, 9.663], [4.083, 9.208, 6.185], [4.338, 5.424, 10.372], [1.291, 4.226, 11.035], [9.804, 0.37, 7.419], [9.642, 7.397, 9.517], [4.896, 7.964, 5.46], [0.142, 5.61, 7.821], [4.504, 1.344, 8.184], [8.286, 9.354, 14.585], [5.421, 4.093, 12.814], [0.369, 1.413, 8.123], [4.37, 0.25, 5.761], [6.744, 5.008, 12.694], [9.456, 5.36, 5.465], [10.33, 4.348, 11.677], [3.315, 7.041, 8.766], [0.984, 10.024, 11.739], [6.388, 0.081, 11.849], [8.207, 6.273, 7.612], [3.06, 4.377, 6.519], [7.349, 2.369, 7.208], [8.474, 7.013, 14.708], [9.995, 5.15, 23.483], [6.498, 7.957, 23.539], [6.347, 7.404, 17.946], [1.248, 9.108, 23.108], [9.997, 10.4, 23.485], [8.245, 3.858, 23.112], [4.688, 6.133, 17.801], [1.247, 7.639, 21.717], [1.245, 5.114, 21.525], [2.995, 5.151, 23.479], [9.846, 3.757, 19.436], [6.733, 9.06, 19.131], [2.997, 1.275, 22.009], [2.979, 2.064, 16.238], [8.248, 9.108, 23.112], [6.493, 2.708, 23.54], [6.496, 1.272, 22.014], [1.246, 3.859, 23.107], [8.244, 2.387, 21.726], [6.45, 3.723, 19.776], [2.997, 6.525, 22.009], [8.153, 4.927, 19.407], [4.755, 10.364, 21.527], [6.375, 6.269, 19.831], [2.997, 7.961, 23.535], [4.752, 5.115, 21.528], [4.747, 3.858, 23.11], [4.728, 3.386, 17.884], [10.148, 6.208, 19.864], [1.248, 10.045, 19.344], [8.247, 7.638, 21.723], [3.049, 3.674, 19.642], [4.806, 0.942, 17.991], [8.246, 5.111, 21.529], [3.031, 7.462, 18.299], [10.191, 7.251, 18.102], [1.221, 4.647, 19.432], [4.749, 7.639, 21.721], [9.994, 1.272, 22.012], [6.52, 1.011, 19.918], [1.383, 5.908, 17.782], [10.002, 7.004, 16.11], [8.078, 1.033, 17.76], [8.246, 10.362, 21.53], [6.424, 2.308, 18.33], [6.496, 5.149, 23.486], [10.082, 0.962, 19.75], [3.007, 6.215, 19.878], [2.219, 9.684, 15.083], [1.245, 10.364, 21.525], [9.768, 2.585, 17.679], [10.0, 7.96, 23.535], [4.787, 10.026, 19.384], [4.75, 9.108, 23.11], [1.244, 2.387, 21.718], [8.313, 10.36, 19.42], [4.455, 8.003, 14.804], [9.746, 9.001, 19.071], [8.248, 6.494, 18.139], [6.498, 6.522, 22.013], [4.747, 2.389, 21.72], [9.996, 6.523, 22.011], [6.497, 10.398, 23.488], [2.998, 10.401, 23.478], [3.006, 8.948, 19.746], [2.994, 2.711, 23.533], [1.338, 8.482, 17.925], [4.734, 4.86, 19.416], [3.02, 1.018, 19.863], [9.997, 2.71, 23.537], [4.629, 8.636, 17.866], [2.925, 8.215, 13.884], [4.031, 9.235, 11.412], [5.414, 9.58, 12.598], [8.853, 7.693, 12.872], [10.272, 4.046, 16.413], [7.106, 5.591, 14.155], [2.39, 9.605, 12.416], [3.113, 2.178, 18.209], [9.883, 5.471, 14.143], [1.637, 0.832, 15.706], [10.333, 1.081, 16.293], [5.55, 6.461, 15.13], [2.086, 4.229, 14.705], [6.931, 7.463, 16.053], [1.848, 6.924, 14.627], [8.745, 0.106, 15.89], [0.661, 5.375, 15.382], [1.297, 2.932, 18.189], [1.945, 0.488, 17.737], [5.938, 9.107, 14.334]]}, "structure_after_r2SCAN": {"cell_angstrom": [10.5, 10.5, 29.0], "elements": "Si Si Si O O O O O Si O O O O O O O O O Si O Si O O O Si O O O O O Si O Si O O Si Si O Si Si Si O O O Si O O O Si O O Si O Si Si O O O O O O O O Si O O O Si Si O Si Si Hf O O Hf Hf O Hf O O O O O O Hf O Hf O Hf Hf O O Hf Hf O O O O Hf O O Hf O O O O Hf Hf Hf O Hf O O O O O Hf O O O O O Hf O Hf Hf O Hf O O O Hf O Hf O O O O O Hf O O O Ta Li O O O O O Ta O Ta O Li O O O Li Ta O O Li", "tags": "10100011001001011011010010101011010110001111011001101101000110010101100012212221222112122222121212221112112111221111212111212122111122222121112111111111111111111111", "positions_angstrom": [[5.106, 6.636, 11.116], [5.356, 6.507, 6.08], [5.525, 1.632, 9.448], [4.18, 5.397, 5.919], [1.628, 4.806, 5.847], [1.114, 8.47, 8.014], [4.874, 2.524, 10.657], [7.976, 3.939, 11.909], [8.049, 5.33, 6.291], [6.78, 2.412, 8.744], [1.684, 1.809, 13.973], [6.089, 2.103, 6.227], [2.906, 4.525, 8.143], [4.091, 2.228, 13.307], [0.042, 10.028, 6.215], [8.424, 3.502, 17.567], [6.568, 6.239, 11.636], [6.75, 5.894, 5.486], [3.145, 5.566, 9.345], [8.146, 10.12, 11.844], [1.043, 8.726, 6.421], [5.345, 7.928, 10.087], [2.514, 9.02, 5.862], [9.442, 9.755, 8.548], [0.439, 1.866, 9.701], [4.476, 9.098, 7.766], [4.045, 7.19, 12.19], [7.927, 3.803, 6.8], [1.165, 0.885, 10.78], [8.487, 1.21, 6.996], [9.165, 3.82, 10.851], [1.36, 3.177, 9.732], [0.017, 8.71, 9.171], [2.459, 3.654, 12.076], [3.513, 2.834, 6.206], [2.683, 3.012, 13.531], [9.096, 9.348, 12.917], [0.571, 7.324, 5.761], [4.574, 1.642, 6.579], [4.758, 7.742, 8.6], [5.262, 2.61, 12.258], [10.582, 10.03, 12.832], [6.02, 0.273, 10.235], [6.493, 1.579, 12.465], [0.358, 5.767, 6.2], [9.454, 2.322, 10.257], [0.768, 8.94, 10.545], [5.62, 6.753, 7.662], [9.351, 6.058, 8.726], [1.905, 5.582, 10.371], [8.879, 4.847, 9.655], [4.083, 9.208, 6.185], [4.508, 5.392, 10.241], [1.428, 4.183, 10.993], [9.804, 0.37, 7.419], [9.634, 7.398, 9.516], [4.896, 7.964, 5.46], [0.142, 5.61, 7.821], [4.504, 1.344, 8.184], [8.54, 9.363, 14.459], [5.614, 4.111, 12.758], [0.369, 1.413, 8.123], [4.37, 0.25, 5.761], [6.962, 4.986, 12.59], [9.456, 5.36, 5.465], [10.48, 4.297, 11.652], [3.315, 7.041, 8.766], [1.215, 10.01, 11.66], [6.585, 0.079, 11.803], [8.207, 6.273, 7.612], [3.06, 4.377, 6.519], [7.349, 2.369, 7.208], [8.845, 6.986, 14.519], [10.527, 5.002, 23.274], [7.031, 7.809, 23.329], [6.86, 7.309, 17.796], [1.781, 8.96, 22.898], [10.529, 10.252, 23.275], [8.778, 3.709, 22.903], [5.214, 6.031, 17.593], [1.779, 7.49, 21.508], [1.778, 4.966, 21.316], [3.528, 5.002, 23.269], [10.356, 3.651, 19.258], [7.257, 8.959, 18.952], [3.529, 1.126, 21.799], [3.441, 2.023, 16.047], [8.781, 8.959, 22.902], [7.026, 2.559, 23.33], [7.028, 1.123, 21.804], [1.779, 3.71, 22.897], [8.777, 2.238, 21.516], [6.958, 3.6, 19.578], [3.53, 6.376, 21.799], [8.661, 4.807, 19.2], [5.288, 10.215, 21.317], [6.892, 6.14, 19.641], [3.53, 7.812, 23.325], [5.284, 4.966, 21.318], [5.28, 3.71, 22.9], [5.24, 3.29, 17.672], [10.681, 6.096, 19.66], [1.766, 9.936, 19.135], [8.78, 7.489, 21.513], [3.565, 3.559, 19.436], [5.316, 0.839, 17.77], [8.778, 4.963, 21.319], [3.547, 7.37, 18.088], [10.688, 7.169, 17.912], [1.734, 4.546, 19.209], [5.282, 7.49, 21.511], [10.527, 1.124, 21.802], [7.028, 0.9, 19.712], [1.855, 5.816, 17.535], [10.393, 7.027, 15.934], [8.567, 0.931, 17.571], [8.778, 10.214, 21.32], [6.928, 2.201, 18.122], [7.028, 5.0, 23.276], [10.605, 0.846, 19.562], [3.516, 6.092, 19.651], [2.647, 9.669, 14.898], [1.778, 10.215, 21.315], [10.256, 2.503, 17.501], [10.532, 7.812, 23.325], [5.295, 9.933, 19.174], [5.283, 8.96, 22.9], [1.777, 2.239, 21.508], [8.827, 10.257, 19.217], [4.781, 7.884, 14.751], [10.252, 8.902, 18.872], [8.754, 6.386, 17.955], [7.03, 6.374, 21.803], [5.28, 2.24, 21.51], [10.528, 6.375, 21.801], [7.03, 10.25, 23.278], [3.53, 10.252, 23.268], [3.521, 8.833, 19.544], [3.527, 2.562, 23.323], [1.849, 8.382, 17.738], [5.247, 4.744, 19.199], [3.555, 0.898, 19.656], [10.53, 2.562, 23.327], [5.148, 8.542, 17.688], [3.3, 8.158, 13.753], [4.335, 9.267, 11.291], [5.656, 9.567, 12.604], [9.181, 7.74, 12.72], [10.711, 3.989, 16.272], [7.394, 5.625, 14.001], [2.642, 9.521, 12.242], [3.627, 2.087, 17.998], [10.209, 5.436, 14.031], [2.077, 0.79, 15.55], [10.795, 0.965, 16.191], [5.905, 6.383, 15.1], [2.452, 4.241, 14.57], [7.358, 7.428, 15.908], [2.17, 6.91, 14.47], [9.141, 0.106, 15.732], [1.029, 5.366, 15.244], [1.795, 2.836, 18.001], [2.476, 0.388, 17.544], [6.292, 9.031, 14.338]]}, "run_times": ["melt and quench of 2 cells with the learned potential PET-MAD, 64 runs (164 atoms): 1,994 to 6,087 s each on 4 vCPUs (AMD EPYC, Intel Xeon).", "r²SCAN relaxation, 128 runs (164 atoms): 133 to 857 s each on 16 vCPUs (AMD EPYC, Intel Xeon).", "HSE06 single point, 4 runs (164 atoms): 592 to 781 s each on 16 vCPUs (AMD EPYC, Intel Xeon)."]}